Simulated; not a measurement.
{"formula": "BaZnF5", "space_group": "Immm", "property": "magnetic ground state among collinear orders", "method": {"name": "r²SCAN", "program": "dft", "known_error": "On oxides and halides that come out as metals without a U in our tests, it told rightly whether a magnet has a net moment or is an antiferromagnet in 25 of 44, and gave moments to 32 of 38 that have no magnetic order. Its competing phases and elements may have used any of our builds. Put on one zero, their energies agreed within 0.13 meV per atom in nine of ten, but about one magnetic run in fifty ended in another state."}, "notes": ["The moments are spins alone, and a site's is that within a sphere whose radius is about 0.4 of its atom's shortest bond.", "A label such as F1 counts that element's sites, in the structure's order.", "Without a U, r²SCAN can turn an insulating oxide or halide with moments into a metal.", "r²SCAN can give a metal moments that are too large, or that the real one lacks, and can choose the wrong order."], "caution": "Some of these results are doubtful; see the notes after them.", "values": {"magnetic_order": "ferromagnetic", "kind_of_order_is_decided_in_this_method": false, "net_moment_μB_per_formula_unit": 1.0, "magnetisation_T": 0.093, "site_moments_μB": {"Zn": 0.3, "F1": 0.11, "F2": 0.1, "F3": 0.18}, "spin_polarisation_at_fermi_level_percent": -100, "whole_band_gap_of_the_insulating_spin_eV": 7.1, "list_of_orders": [{"order": "parallel spins", "energy_meV_per_magnetic_atom": 0}, {"order": "spins opposed in none of the Zn–Zn pairs at 4.28 Å, half at 5.91 Å and all at 6.66 Å", "energy_meV_per_magnetic_atom": 0.7}, {"order": "spins opposed in none of the Zn–Zn pairs at 4.28 Å, all at 5.91 Å and none at 6.66 Å", "energy_meV_per_magnetic_atom": 0.8}, {"order": "spins opposed in all of the Zn–Zn pairs at 4.28 Å, half at 5.91 Å and none at 6.66 Å", "energy_meV_per_magnetic_atom": 8.9}]}, "structure": {"cell": {"a": 4.282, "b": 6.661, "c": 8.785}, "sites": [["Ba", "2a", 0, 0, 0], ["Zn", "2c", 0.5, 0.5, 0], ["F", "2d", 0.5, 0, 0.5], ["F", "4h", 0, 0.2849, 0.5], ["F", "4i", 0, 0, 0.2908]], "relaxed_in": "r²SCAN", "starting_structure": "a calculated one from the Alexandria database"}, "ground_state": {"method": "r²SCAN", "program": "dft", "energy_above_hull_meV_per_atom": 113}, "notes_on_the_results": {"notes": ["By their coarse meshes of k-points, the list's energies can be several meV off.", "The polarisation is averaged over about 0.1 eV, and is negative since it favours the minority spin.", "The magnetic order is undecided, since the lowest states are too close to rank with confidence. One of them has opposed spins and no net moment, and the values are for another. The pairs that F bridges at over 140° are Zn–F–Zn at 4.28 Å (180°).", "This is the lowest state found from seven collinear starts. The list's distances and energies, per Zn, are from rougher runs with fewer k-points, on the structure relaxed from parallel spins. With the two compared states relaxed and with the full k-points, the best other state lies 0.7 meV per Zn higher. The list leaves out further states, from +13.0 up.", "It is a half-metal, with its gap in the majority spin."]}}